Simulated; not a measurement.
{"kind": "a ferroelectric domain wall in a random alloy", "material": "Al₀.₅₈₃Sc₀.₄₁₇N", "phase": "wurtzite (P6₃mc), whose non-polar parent has flat hexagonal layers. That phase is assumed, and needn't be the stable one, nor switch in practice", "condition": "on its own relaxed lattice", "wall": "180° wall on (21-30), an IDB* with a kink every 2½ cells, whose step moves those kinks", "method": "Plane-wave PAW DFT at 0 K, with no applied field and no zero-point energy, in the DFT code, whose builds are named with the runs below. The main method is r²SCAN+rVV10, on whose forces the structures were relaxed. The periodic cell has 216 sites and two walls, and is 29 Å long. It holds one random arrangement (number 2), with the guests spread evenly over the planes, and its lattice is the single domain's, relaxed in the host's shape. The wall's energy is the mean of four walls, from two cells in which the domains have changed places, so that the alloy's local preference for either domain cancels. One wall was then put at four places, 1.1 Å apart, which climbing elastic bands join. The learned potential PET-MAD proposed starts and steps. It relaxed 6 shaken copies of each single domain, 11 of each place of the wall and several starting paths for each band, and DFT tried the lowest. A copy of a single domain in which a row had reversed wasn't counted, though in a rich alloy one can be lower. The values in r²SCAN, PBEsol, LDA and HSE06 are single points on the main method's structures, stretched as each one's lattice of the pure host is, which tend to agree better than separate relaxations would. In a rich alloy the pure host's stretch leaves the other methods under stress. The DFT code's energies are on a shifted 2×2×1 k-mesh, at a cutoff of 540 eV (510 in HSE06). Its search for lower electronic states was on for each of those points, which were closed shells, without spin. Each step reverses only two columns, so its barrier goes by the few cations in those, and no mean is given.", "numerical_checks": "One arrangement in a small cell is only a sample. Along one series of AlScN the wall's energy strayed from a smooth trend by up to about 20%. Barriers hold only for the cell that is named, since in AlN eight lone defects' effects on one changed by 100% of their mean size, on average, in a cell of twice the area.", "series": ["The 180° wall on (21-30), an IDB* with a kink every 2½ cells, whose step moves those kinks, in AlN alloyed with Sc, in arrangement 2, changing the share of its Al that is replaced", "The 180° wall on (21-30), an IDB* with a kink every 2½ cells, whose step moves those kinks, in AlN with about 42% of its Al replaced, in arrangement 2, changing the guests"], "lab_check": "No measured barrier or binding energy was found, nor any directly measured wall energy, so those are unchecked. The main method met five of six marks on walls' structure and gap, which were set beforehand. At GaN's (10-10) wall one domain's Ga layers lie 7.5 pm along c from the other's N layers, against a measured 8 ± 1 (7% less), and the wall expands by 4.7 pm, against 0 ± 4, which is the miss (1.7% of the planes' spacing; Labat et al., doi:10.1021/acsnano.5b03857). That plane is lower than (11-20), as is seen. The gap there is unchanged within 0.4%, where luminescence suggests a fall of 0.55% (arXiv:1607.04036). That met its mark only barely, so small changes of a gap shouldn't be trusted. In GaN with 31% Sc, the steps between facing columns are 2% larger for the metals, and 15% smaller for N, than those imaged in a film that its authors modelled at that share (arXiv:2312.08645).", "wall_energy_mJ_per_m2": {"r²SCAN+rVV10": 190, "r²SCAN": 183, "PBEsol": 178, "LDA": 187, "HSE06": 178}, "agreement": "The methods agree on the sign of the wall's energy, and span 6% of the largest value.", "frame": "The wall lies in the xy plane, with the domain A above it and B below, and a step moves it upwards, so that B grows. From the non-polar parent, A's cations are shifted against its anions towards +x, and B's towards −x, and at a 90° wall both towards +z as well. A row is a line of atoms along x.", "steps": [{"band": 1, "cations_in_the_rows_that_reverse": {"Sc": 2, "Al": 2}, "barrier_upwards_and_downwards_eV": {"r²SCAN+rVV10": [0.34, 0.234], "r²SCAN": [0.35, 0.238], "PBEsol": [0.316, 0.223], "LDA": [0.313, 0.229], "HSE06": [0.342, 0.232]}}, {"band": 2, "cations_in_the_rows_that_reverse": {"Sc": 2, "Al": 2}, "barrier_upwards_and_downwards_eV": {"r²SCAN+rVV10": [0.874, 0.673], "r²SCAN": [0.881, 0.682], "PBEsol": [0.76, 0.601], "LDA": [0.784, 0.619], "HSE06": [0.859, 0.663]}}, {"band": 3, "cations_in_the_rows_that_reverse": {"Al": 3, "Sc": 1}, "barrier_upwards_and_downwards_eV": {"r²SCAN+rVV10": [0.955, 0.756], "r²SCAN": [0.957, 0.767], "PBEsol": [0.832, 0.661], "LDA": [0.864, 0.681], "HSE06": [0.946, 0.753]}}], "in_r²SCAN+rVV10": {"lattice_Å": {"a": 3.3, "c": 5.006}, "shift_between_the_domains_as_a_share_of_the_pure_host's": 0.869, "wall's_area_in_the_cell_Å2": 87.4, "pure_host's_wall_energy_mJ_per_m2": 292, "bonds_and_charges": {"about": "An ion's neighbours are the counter-ions within 1.27 times the mean of its three shortest bonds.", "in_a_single_domain": {"Sc": {"ions_by_number_of_neighbours": {"4": 44, "5": 1}, "shortest_mean_longest_bond_Å": [2.007, 2.08, 2.513], "least_and_most_Bader_charge": [1.86, 1.92]}, "N": {"least_and_most_Bader_charge": [-2.5, -1.78]}, "Al": {"ions_by_number_of_neighbours": {"4": 63}, "shortest_mean_longest_bond_Å": [1.849, 1.916, 2.033], "least_and_most_Bader_charge": [2.48, 2.5]}}, "within_2.9_Å_of_the_walls": {"Sc": {"ions_by_number_of_neighbours": {"4": 19, "5": 1}, "shortest_mean_longest_bond_Å": [1.984, 2.075, 2.518], "least_and_most_Bader_charge": [1.86, 1.92]}, "N": {"least_and_most_Bader_charge": [-2.5, -1.81]}, "Al": {"ions_by_number_of_neighbours": {"4": 28}, "shortest_mean_longest_bond_Å": [1.837, 1.92, 1.994], "least_and_most_Bader_charge": [2.48, 2.5]}}}}, "gap_on_the_k-mesh,_which_misses_Γ,_in_a_single_domain_and_with_the_walls_eV": {"r²SCAN+rVV10": [3.81, 3.69], "HSE06": [4.73, 4.59]}, "structure_in_r²SCAN+rVV10": {"about": "The atoms within 2.9 Å of the plane where the domains were joined, in Å.", "cell": [[10.011, 0.0, 0.0], [0.0, 8.731, 0.0], [0.03, 3.259, 29.257]], "atoms": ["Sc 4.672 2.437 -2.848", "N 7.545 2.496 -2.884", "Al 2.075 4.291 -2.652", "N 0.202 4.408 -2.680", "Al 7.111 4.362 -2.449", "N 5.226 4.384 -2.451", "Al -0.463 8.039 -1.755", "N 2.746 8.267 -1.819", "Sc 4.801 8.099 -1.820", "N 7.583 8.047 -1.741", "Al 2.034 1.224 -1.471", "N 0.108 1.073 -1.521", "Al 7.239 1.221 -1.438", "N 5.360 1.233 -1.390", "Sc -0.200 5.077 -0.777", "N 2.530 4.862 -0.893", "Al 4.520 4.948 -0.833", "N 7.653 4.978 -0.740", "Sc 2.272 6.907 -0.367", "N 0.149 7.036 -0.281", "Al 7.088 6.744 -0.343", "N 5.096 6.662 -0.362", "Sc 0.006 1.774 0.444", "N 2.204 1.819 0.359", "Sc 5.285 1.913 0.473", "N 7.500 1.854 0.429", "Al 2.663 3.639 0.606", "N -0.286 3.780 0.796", "Al 7.843 3.779 0.724", "N 4.570 3.779 0.584", "Al 0.280 7.504 1.539", "N 2.227 7.625 1.550", "Sc 5.091 7.489 1.542", "N 7.255 7.430 1.455", "Al 2.702 0.672 1.847", "N -0.358 0.444 2.011", "Al 7.787 0.481 1.846", "N 4.578 0.698 1.953", "Al 0.268 4.322 2.466", "N 2.169 4.274 2.314", "Sc 5.190 4.413 2.414", "N 7.290 4.493 2.391", "Al 7.865 6.258 2.865"]}, "run_times": ["r²SCAN+rVV10 relaxation of the unit cell, with starts or steps proposed by the learned potential PET-MAD, and its Berry phases (4 atoms): 26 s on 8 vCPUs (AMD EPYC).", "r²SCAN+rVV10 relaxations and elastic bands of a clean wall in the DFT code, with starts or steps proposed by the learned potential PET-MAD (108 atoms): 710 s on 8 vCPUs (AMD EPYC).", "r²SCAN+rVV10 single points, with a search for lower electronic states (108 atoms): 142 s on 8 vCPUs (AMD EPYC).", "r²SCAN+rVV10 relaxations of the alloy's two single domains, in the DFT code, with starts or steps proposed by the learned potential PET-MAD (216 atoms): 487 s on 16 vCPUs (AMD EPYC).", "r²SCAN+rVV10 relaxations of the alloy with the wall at one place, in the DFT code, with starts or steps proposed by the learned potential PET-MAD, 5 runs (216 atoms): 264 to 486 s each on 16 vCPUs (AMD EPYC).", "r²SCAN+rVV10 elastic bands of one step of the wall, in the DFT code, with starts or steps proposed by the learned potential PET-MAD, 3 runs (216 atoms): 1,915 to 2,587 s each on 16 vCPUs (AMD EPYC, Intel Xeon).", "r²SCAN+rVV10 single points, with a search for lower electronic states (216 atoms): 2,376 s on 16 vCPUs (AMD EPYC).", "r²SCAN relaxation of the unit cell, with starts or steps proposed by the learned potential PET-MAD, and its Berry phases (4 atoms): 22 s on 8 vCPUs (AMD EPYC).", "r²SCAN single points, with a search for lower electronic states (216 atoms): 1,690 s on 16 vCPUs (Intel Xeon).", "PBEsol relaxation of the unit cell, with starts or steps proposed by the learned potential PET-MAD, and its Berry phases (4 atoms): 20 s on 8 vCPUs (AMD EPYC).", "PBEsol single points, with a search for lower electronic states (216 atoms): 282 s on 16 vCPUs (AMD EPYC).", "LDA relaxation of the unit cell, with starts or steps proposed by the learned potential PET-MAD, and its Berry phases (4 atoms): 17 s on 8 vCPUs (AMD EPYC).", "LDA single points, with a search for lower electronic states (216 atoms): 451 s on 16 vCPUs (AMD EPYC).", "HSE06 relaxation of the unit cell, with starts or steps proposed by the learned potential PET-MAD (4 atoms): 19 s on 8 vCPUs (AMD EPYC).", "HSE06 single points, with a search for lower electronic states (216 atoms): 158 s on one H200."]}